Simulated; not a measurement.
{"formula": "Li2TaNbO6", "space_group": "R3", "property": "surface energy and band edges", "of": {"face": "(0 1 -1 5)", "terminations": ["O, with Li at 0.28 Å beneath it as cut", "O, with NbO at 0.36 Å beneath it as cut"]}, "method": {"name": "r²SCAN on a slab", "program": "dft"}, "notes": ["The cut breaks 11.1 Li–O (2.03 to 2.27 Å), 6.7 Nb–O (1.89 to 2.11 Å) and 4.5 Ta–O (2.10 Å) bonds per nm², for the two new faces together.", "The slab's two sides differ, so its energy and stress are their means, and any pair of numbers is in the order of the terminations.", "The slab is bare and stoichiometric. A learned potential (PET-OMat) chose its cut.", "The values leave out spin–orbit coupling.", "The remaining notes are on the crystal's structure and ground state.", "In a wide-gap oxide of Ti, V, Nb, Ta, Mo or W, the gap in r²SCAN is typically 0 to 15% below the measured edge of absorption, by our tests."], "caution": "Some of these results are doubtful; see the notes after them.", "values": {"mean_surface_energy_J_per_m2": null, "ionisation_energy_eV": null, "electron_affinity_eV": null}, "structure": {"cell": {"a": 5.136, "c": 13.84}, "sites": [["Li", "3a", 0, 0, 0], ["Li", "3a", 0, 0, 0.4965], ["Ta", "3a", 0, 0, 0.7152], ["Nb", "3a", 0, 0, 0.2159], ["O", "9b", 0.0456, 0.3437, 0.7814], ["O", "9b", 0.0466, 0.7029, 0.2817]], "relaxed_in": "r²SCAN", "starting_structure": "an ordered model of a disordered alloy, made by putting other elements into a structure from the Materials Project or the Crystallography Open Database and relaxing it with the learned potential PET-OMat", "slab": {"atoms": 80, "thickness_A": 18.8, "surface_cell": {"a": 5.14, "b": 9.1, "gamma": 73.6}}}, "ground_state": {"method": "r²SCAN", "program": "dft", "energy_above_hull_meV_per_atom": 2, "magnetic_order": "none"}, "notes_on_the_results": {"notes": ["As cut, the slab has an electric field inside, from a polar cut or from charge that passes between its sides, and it wasn't relaxed. Another termination of this face needn't have one. Such a field tilts a slab's levels, and makes its energy depend on its thickness. So its figures are unreliable, and none is given as a value."], "on_the_method": {"known_error": "None applies, since it gives no value."}}, "run_times": {"this_property": ["The learned potential PET-OMat, first guess at the structure, which DFT may not use (10 atoms): 8 s on 4 vCPUs (AMD EPYC).", "The learned potential PET-OMat, screening and relaxations of candidate slabs, 6 runs (at most 128 atoms): from 1.8 min (1 face) to 10 min (14 faces) on 16 vCPUs, summing to 22 min.", "r²SCAN single point, 21 runs: from 9 s (20 atoms, 88 k-points) to 7.5 min (160 atoms, 33 k-points, cell with vacuum) on 16 vCPUs (AMD EPYC), summing to 29 min.", "r²SCAN single point, 7 runs: from 5 s (10 atoms, 120 k-points) to 35 s (40 atoms, 6 k-points, cell with vacuum) on 4 vCPUs (AMD EPYC), summing to 79 s.", "r²SCAN relaxation in a fixed cell, 4 runs (cell with vacuum): from 35 s (40 atoms, 9 k-points, 9 steps) to 3.0 min (110 atoms, 8 k-points, 15 steps) on 16 vCPUs (AMD EPYC), summing to 5.0 min.", "r²SCAN single point with band energies, 2 runs (cell with vacuum): 52 s (60 atoms, 12 k-points, bands at 29 k-points) and 2.0 min (110 atoms, 8 k-points, bands at 22 k-points) on 16 vCPUs (AMD EPYC).", "r²SCAN single point with band energies (10 atoms, 4×4×4 k-mesh, bands at 1 k-point): 3 s on 4 vCPUs (AMD EPYC).", "HSE06 single point with band energies (10 atoms, 4×4×4 k-mesh, bands at 6 k-points): 14 s on 16 vCPUs (AMD EPYC).", "HSE06 single point, 2 runs (cell with vacuum): 6.4 min (40 atoms, 6 k-points) and 7.9 min (70 atoms, 3 k-points) on 16 vCPUs (AMD EPYC).", "Together these used 20 vCPU-hours.", "These runs were for 7 cuts of its faces together."]}}